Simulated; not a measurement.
{"material": "amorphous SiO₂/largely crystalline HfO₂ with an oxide layer of 50% Nb and 50% P", "family": "dipole layers between amorphous silica and largely crystalline hafnia", "design": {"dopant": "P", "codopant": "Nb", "share": 50}, "added_cations_1e14_per_cm2": {"Nb": 3.63, "P": 3.63}, "method": "Learned potentials made this structure. NEP89 quenched the two films, and PET-MAD relaxed them, and then, with every mass set to 25 u, melted the middle of the stack at 5000 K, held it at 3200 K for 4.5 ps, cooled it to 1400 K in 9 ps and then to 100 K, and relaxed it. r²SCAN at 500 eV (PAW, Γ point, dipole correction) then relaxed it for up to 12 steps, towards 0.12 eV/Å. Atoms tagged 0 stayed where the potentials put them, and those tagged 2 moved as one body. The undoped stacks' and crystalline oxides' values were calculated beforehand in the DFT code, with the same PAW files. A threshold shift is the vacuum step of a blank, which is the same stack with a layer of HfO₂, less this stack's. In trials with P alone, no chain of bonds joined the silica to the hafnia in 3 of 16 cells. The shift of such a cell is that of two separate faces with the oxide between them, and not of a bonded gate stack.", "check_against_measurements": "This method missed its check: for six elements, differences between mean shifts were 0.32 V off, where 0.25 was allowed and predicting no change gives 0.44. That supports a large change's direction, and not its size. The other quantities are unchecked. No measured shift was compared for Nb. No measured shift was compared for P.", "limits": "There is no silicon channel, gate metal or fixed charge, and the layer was put at the interface by hand. The potentials have no explicit long-range electrostatics. PET-MAD's energies favour large dipoles more than r²SCAN's do, so it probably exaggerates differences between layers. The slab's free faces can set its gap. The melt's height is fixed by an assumed volume for each oxide, which the added thickness mostly repeats.", "note": "This is one small glass. Its step scatters from glass to glass by 0.6 to 1.2 V, depending on the layer, so only the mean of many is a prediction. A state's shares are as the DFT code divides it among the atoms, and another division would give other shares.", "zero_of_the_shifts": "The blank only adds HfO₂ to HfO₂, which should shift nothing, yet its vacuum step lies 0.26 ± 0.05 V from that of the stack with no layer, for an unknown cause. So the zero of these shifts is unsure by about that much, and those from the blank were mostly more negative than the measured ones.", "threshold_shift_of_all_cells_V": {"mean": -0.368, "standard_error": 0.099, "cells": 125, "mean_from_the_stack_with_no_layer": -0.098}, "r2SCAN": {"vacuum_step_hafnia_less_silica_eV": -1.557, "slab_gap_eV": 3.489, "highest_filled_state_shares": {"O": 0.95, "Si": 0.0, "Hf": 0.02, "Nb": 0.01, "P": 0.0}, "lowest_empty_state_shares": {"O": 0.31, "Si": 0.01, "Hf": 0.03, "Nb": 0.64, "P": 0.0}, "threshold_shift_V": -0.338, "largest_force_left_eV_per_angstrom": 0.091, "dopants": {"Nb": {"effective_coordination_number": 4.72, "oxygen_bond_angstrom": 1.917, "share_of_its_oxygens_on_Si": 0.2, "share_of_its_oxygens_on_Hf": 0.65}, "P": {"effective_coordination_number": 3.87, "oxygen_bond_angstrom": 1.535, "share_of_its_oxygens_on_Si": 0.38, "share_of_its_oxygens_on_Hf": 0.38}}, "Si_O_Si_bridges": 42, "oxygens_on_one_Si": 12, "O_O_bonds": 0}, "structure_from_the_learned_potentials": {"cell_angstrom": [10.5, 10.5, 30.0], "elements": "O O O O Si Si O Si Si Si Si O O Si O O O O Si O O O Si O O O Si Si O Si Si Si Si O O O O Si O O O Si O Si O O O O Si O O O O O O Si Si O Si O O O O O Si O O O O Si O O Hf O O O O O O O O O O O O O O Hf O Hf O Hf O O Hf O O O O O Hf Hf O Hf O O O O O Hf O Hf Hf Hf O Hf O Hf O Hf O O O O O O Hf Hf Hf O Hf O O O Hf Hf Hf O O O O Hf Hf O O O Nb O O O O O O P O P O O O Nb P O Nb O O O O Nb O O O P", "tags": "1110011010111111010010010010010001010111011110111000001101001110101001011121111211222112221122121211212122222221122212121212111222121121211211121111111111111111111111111111", "positions_angstrom": [[8.561, 3.192, 12.486], [9.192, 0.103, 15.813], [9.618, 5.581, 12.66], [1.158, 9.436, 7.251], [10.282, 9.322, 8.057], [7.123, 7.96, 11.236], [4.897, 0.041, 13.003], [3.871, 9.848, 6.565], [9.197, 4.277, 13.495], [7.702, 5.45, 6.516], [3.791, 0.236, 9.488], [4.418, 5.868, 10.995], [1.324, 5.364, 11.165], [0.282, 10.4, 15.467], [3.08, 8.855, 12.536], [8.04, 4.554, 14.551], [6.388, 6.367, 6.317], [2.779, 0.885, 10.624], [8.786, 3.986, 8.909], [4.925, 8.612, 6.395], [10.214, 4.567, 9.254], [4.45, 1.598, 8.886], [5.206, 7.167, 7.078], [7.747, 8.671, 9.851], [5.641, 7.363, 8.643], [8.546, 9.056, 5.477], [1.856, 8.404, 13.532], [4.771, 2.083, 7.373], [7.656, 3.997, 5.782], [1.214, 4.507, 9.806], [1.164, 9.407, 5.639], [3.706, 4.853, 7.973], [9.131, 0.048, 5.88], [5.076, 4.845, 8.9], [3.899, 6.18, 7.037], [7.836, 3.42, 10.087], [9.299, 10.493, 7.509], [7.249, 3.115, 11.554], [0.904, 7.49, 12.642], [10.305, 9.437, 9.682], [9.624, 7.906, 7.596], [9.26, 8.465, 10.482], [0.881, 9.519, 14.209], [5.917, 1.245, 13.299], [4.588, 9.712, 10.442], [0.422, 7.996, 5.231], [10.024, 7.033, 10.45], [6.876, 6.424, 10.685], [5.562, 6.14, 9.774], [3.931, 3.467, 7.141], [6.352, 2.299, 7.241], [4.395, 0.877, 6.33], [0.125, 0.099, 5.173], [2.744, 9.601, 5.38], [5.802, 8.307, 12.084], [2.474, 2.338, 11.265], [9.46, 7.758, 5.961], [1.465, 2.967, 10.189], [7.792, 2.586, 6.587], [8.871, 6.288, 5.74], [3.709, 3.416, 11.428], [6.591, 1.67, 11.855], [8.551, 8.343, 12.007], [8.246, 1.367, 5.598], [4.538, 9.336, 12.025], [8.867, 2.793, 7.798], [1.692, 2.096, 12.697], [2.251, 5.004, 8.672], [7.91, 5.144, 8.122], [0.196, 6.369, 11.77], [3.472, 9.816, 8.153], [7.078, 0.791, 14.356], [2.26, 2.316, 18.99], [2.501, 3.137, 14.827], [1.536, 9.496, 24.824], [2.558, 7.529, 14.703], [0.599, 5.956, 20.7], [9.389, 3.879, 18.933], [8.485, 5.897, 21.05], [6.778, 5.997, 24.827], [3.593, 9.536, 21.242], [1.031, 9.952, 16.799], [1.85, 7.745, 23.007], [9.594, 9.5, 24.774], [9.59, 6.004, 24.781], [5.404, 1.203, 16.149], [3.029, 4.262, 19.353], [5.631, 0.748, 24.395], [4.381, 4.255, 22.814], [8.223, 6.001, 23.305], [5.703, 2.538, 20.207], [4.604, 7.69, 20.729], [4.381, 0.748, 22.809], [7.106, 4.25, 23.011], [7.321, 6.244, 19.391], [7.105, 0.749, 23.011], [6.186, 7.962, 19.493], [4.337, 6.008, 24.772], [8.125, 7.669, 15.074], [3.269, 6.076, 21.138], [5.635, 4.249, 24.399], [7.523, 2.408, 19.189], [7.105, 7.749, 23.013], [4.495, 4.165, 20.698], [1.854, 0.748, 23.007], [9.633, 0.749, 22.821], [9.592, 2.499, 24.776], [6.78, 9.499, 24.827], [1.851, 4.251, 23.001], [2.969, 9.497, 23.291], [4.338, 9.5, 24.764], [10.257, 0.74, 20.747], [2.05, 9.484, 18.449], [0.388, 0.747, 24.402], [9.632, 4.251, 22.822], [5.63, 7.748, 24.399], [0.702, 2.659, 20.64], [0.389, 4.248, 24.402], [3.312, 2.454, 17.293], [0.386, 7.746, 24.405], [0.596, 9.477, 21.115], [1.535, 5.994, 24.825], [8.52, 9.402, 21.163], [1.535, 2.501, 24.818], [5.702, 5.78, 20.57], [3.328, 2.368, 21.122], [7.446, 4.466, 16.435], [2.971, 5.999, 23.294], [8.221, 9.499, 23.303], [4.338, 2.5, 24.763], [10.009, 4.239, 20.845], [6.779, 2.499, 24.823], [3.602, 0.573, 19.101], [3.203, 6.254, 17.309], [8.223, 2.499, 23.301], [10.062, 7.853, 20.669], [2.97, 2.5, 23.289], [7.204, 9.087, 17.02], [8.465, 2.68, 21.095], [9.633, 7.746, 22.821], [8.705, 7.809, 19.151], [2.137, 6.225, 19.255], [7.538, 9.564, 19.325], [4.38, 7.747, 22.811], [5.48, 4.094, 16.146], [4.995, 2.416, 13.88], [7.366, 0.678, 16.269], [1.151, 0.616, 19.225], [6.036, 4.193, 11.85], [0.743, 5.316, 18.081], [9.541, 4.438, 16.545], [6.094, 10.306, 20.595], [0.908, 7.926, 19.005], [4.539, 4.658, 12.03], [3.356, 7.902, 19.27], [1.294, 2.592, 14.137], [0.742, 2.858, 17.656], [6.769, 0.686, 18.232], [7.01, 4.362, 18.56], [4.362, 2.681, 15.762], [7.17, 7.752, 16.174], [0.7, 1.418, 14.905], [4.511, 0.698, 20.721], [0.167, 3.64, 13.992], [4.128, 5.08, 13.362], [5.659, 7.596, 15.711], [7.812, 2.433, 16.871], [3.773, 7.492, 16.14], [3.47, 9.055, 16.948], [8.886, 0.748, 19.328], [7.283, 6.501, 17.176], [10.401, 4.114, 17.731]]}, "structure_after_r2SCAN": {"cell_angstrom": [10.5, 10.5, 30.0], "elements": "O O O O Si Si O Si Si Si Si O O Si O O O O Si O O O Si O O O Si Si O Si Si Si Si O O O O Si O O O Si O Si O O O O Si O O O O O O Si Si O Si O O O O O Si O O O O Si O O Hf O O O O O O O O O O O O O O Hf O Hf O Hf O O Hf O O O O O Hf Hf O Hf O O O O O Hf O Hf Hf Hf O Hf O Hf O Hf O O O O O O Hf Hf Hf O Hf O O O Hf Hf Hf O O O O Hf Hf O O O Nb O O O O O O P O P O O O Nb P O Nb O O O O Nb O O O P", "tags": "1110011010111111010010010010010001010111011110111000001101001110101001011121111211222112221122121211212122222221122212121212111222121121211211121111111111111111111111111111", "positions_angstrom": [[8.843, 3.292, 12.415], [9.667, 0.206, 15.888], [9.902, 5.655, 12.716], [1.158, 9.436, 7.251], [10.282, 9.322, 8.057], [7.262, 7.833, 11.124], [5.352, -0.131, 13.04], [3.871, 9.848, 6.565], [9.538, 4.295, 13.472], [7.702, 5.45, 6.516], [3.854, 0.222, 9.479], [4.581, 5.797, 11.034], [1.504, 5.336, 11.176], [0.742, 10.465, 15.527], [3.292, 8.992, 12.433], [8.443, 4.54, 14.589], [6.388, 6.367, 6.317], [2.858, 0.838, 10.635], [8.786, 3.986, 8.909], [4.925, 8.612, 6.395], [10.227, 4.515, 9.342], [4.45, 1.598, 8.886], [5.206, 7.167, 7.078], [7.918, 8.532, 9.763], [5.641, 7.363, 8.643], [8.546, 9.056, 5.477], [2.204, 8.475, 13.538], [4.771, 2.083, 7.373], [7.656, 3.997, 5.782], [1.258, 4.478, 9.834], [1.164, 9.407, 5.639], [3.706, 4.853, 7.973], [9.131, 0.048, 5.88], [5.088, 4.837, 8.875], [3.899, 6.18, 7.037], [7.861, 3.393, 10.074], [9.299, 10.493, 7.509], [7.467, 3.108, 11.596], [1.26, 7.471, 12.73], [10.359, 9.48, 9.676], [9.624, 7.906, 7.596], [9.403, 8.438, 10.484], [1.235, 9.575, 14.233], [6.301, 1.128, 13.349], [4.82, 9.831, 10.402], [0.422, 7.996, 5.231], [10.334, 7.116, 10.52], [7.019, 6.301, 10.572], [5.631, 6.1, 9.746], [3.931, 3.467, 7.141], [6.352, 2.299, 7.241], [4.395, 0.877, 6.33], [0.125, 0.099, 5.173], [2.744, 9.601, 5.38], [5.892, 8.158, 11.889], [2.644, 2.316, 11.261], [9.46, 7.758, 5.961], [1.595, 2.956, 10.226], [7.792, 2.586, 6.587], [8.871, 6.288, 5.74], [3.916, 3.356, 11.415], [6.938, 1.62, 11.92], [8.627, 8.274, 11.964], [8.246, 1.367, 5.598], [4.788, 9.347, 11.952], [8.867, 2.793, 7.798], [1.985, 2.078, 12.738], [2.251, 5.004, 8.672], [7.91, 5.144, 8.122], [0.492, 6.419, 11.829], [3.472, 9.816, 8.153], [7.481, 0.729, 14.395], [2.898, 2.468, 18.954], [2.872, 3.256, 14.795], [2.32, 9.642, 24.804], [3.081, 7.696, 14.656], [1.334, 6.09, 20.699], [10.004, 4.012, 18.944], [9.224, 6.054, 21.038], [7.562, 6.144, 24.807], [4.314, 9.684, 21.213], [1.553, 9.996, 16.816], [2.634, 7.892, 22.987], [10.377, 9.647, 24.754], [10.374, 6.151, 24.762], [5.994, 1.51, 16.245], [3.761, 4.396, 19.305], [6.415, 0.894, 24.376], [5.164, 4.401, 22.794], [9.006, 6.148, 23.285], [6.413, 2.67, 20.218], [5.278, 7.837, 20.706], [5.164, 0.894, 22.789], [7.89, 4.396, 22.991], [8.005, 6.39, 19.404], [7.889, 0.896, 22.991], [6.892, 8.114, 19.542], [5.12, 6.154, 24.752], [8.722, 7.815, 15.121], [3.993, 6.204, 21.112], [6.418, 4.396, 24.379], [8.216, 2.54, 19.19], [7.888, 7.896, 22.994], [5.222, 4.314, 20.664], [2.638, 0.894, 22.987], [10.417, 0.896, 22.801], [10.376, 2.646, 24.756], [7.563, 9.646, 24.807], [2.635, 4.398, 22.981], [3.752, 9.644, 23.271], [5.121, 9.647, 24.744], [10.947, 0.866, 20.707], [2.675, 9.599, 18.426], [1.172, 0.894, 24.382], [10.416, 4.398, 22.802], [6.414, 7.895, 24.38], [1.419, 2.812, 20.6], [1.172, 4.395, 24.383], [3.814, 2.567, 17.2], [1.17, 7.893, 24.385], [1.339, 9.607, 21.008], [2.319, 6.141, 24.805], [9.285, 9.571, 21.136], [2.319, 2.648, 24.798], [6.419, 5.938, 20.595], [4.059, 2.531, 21.12], [7.959, 4.58, 16.484], [3.755, 6.146, 23.274], [9.004, 9.646, 23.283], [5.122, 2.646, 24.743], [10.73, 4.39, 20.818], [7.563, 2.645, 24.803], [4.29, 0.751, 19.086], [3.79, 6.399, 17.24], [9.007, 2.645, 23.282], [10.779, 7.976, 20.625], [3.754, 2.647, 23.269], [7.694, 9.213, 17.029], [9.208, 2.803, 21.093], [10.417, 7.893, 22.801], [9.39, 7.949, 19.128], [2.836, 6.338, 19.211], [8.223, 9.705, 19.33], [5.164, 7.894, 22.791], [5.982, 4.286, 16.094], [5.322, 2.287, 13.886], [7.849, 0.808, 16.314], [1.816, 0.77, 19.161], [6.227, 4.132, 11.928], [1.376, 5.418, 18.106], [10.09, 4.631, 16.575], [6.823, 10.477, 20.621], [1.58, 8.012, 18.949], [4.731, 4.588, 12.053], [4.036, 8.026, 19.234], [1.668, 2.649, 14.165], [1.315, 2.989, 17.632], [7.397, 0.809, 18.28], [7.615, 4.505, 18.602], [4.852, 2.881, 15.7], [7.719, 7.883, 16.176], [1.158, 1.485, 15.0], [5.228, 0.866, 20.69], [0.486, 3.632, 13.964], [4.343, 4.993, 13.399], [6.23, 7.697, 15.66], [8.378, 2.58, 16.908], [4.333, 7.638, 16.064], [4.068, 9.197, 16.9], [9.571, 0.89, 19.293], [7.828, 6.644, 17.197], [10.993, 4.256, 17.716]]}, "run_times": ["melt and quench of 2 cells with the learned potential PET-MAD, 64 runs (172 atoms): 2,159 to 6,848 s each on 4 vCPUs (AMD EPYC, Intel Xeon).", "r²SCAN relaxation, 127 runs (172 atoms): 137 to 785 s each on 16 vCPUs (AMD EPYC, Intel Xeon).", "HSE06 single point, 4 runs (172 atoms): 536 to 922 s each on 16 vCPUs (AMD EPYC, Intel Xeon)."]}